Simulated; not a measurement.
{"formula": "CaSbF5", "space_group": "Cc", "property": "relaxed structure and formation energy", "method": {"name": "r²SCAN", "program": "dft", "known_error": "On oxides and halides in our tests, it missed measured formation enthalpies by 0.07 eV per atom and volumes by 1% on average. Its competing phases and elements may have used any of our builds. Put on one zero, their energies agreed within 0.13 meV per atom in nine of ten, but about one magnetic run in fifty ended in another state."}, "notes": ["The values with spin–orbit coupling rest on a further run, with no atom moved. All the others leave it out.", "The hull is built from a list of measured and predicted phases of these elements, in the same method. Most of those were relaxed by a learned potential and then loosely by DFT, which in a few left the potential's cell as it was.", "A label such as F1 counts that element's sites, in the structure's order.", "The formation energy is relative to fcc Ca, rhombohedral Sb and F₂ molecules.", "The gap of a halide in r²SCAN is typically 25 to 35% too narrow, by our tests."], "structure": {"cell": {"a": 8.476, "b": 6.852, "c": 8.442, "beta": 108.54}, "sites": [["Ca", "4a", 0, 0.0042, 0], ["Sb", "4a", 0.013, 0.4555, 0.7748], ["F", "4a", 0.0238, 0.122, 0.7554], ["F", "4a", 0.2315, 0.4984, 0.9799], ["F", "4a", 0.2615, 0.0773, 0.1513], ["F", "4a", 0.4439, 0.1603, 0.4585], ["F", "4a", 0.4496, 0.2151, 0.8579]], "relaxed_in": "r²SCAN", "before_relaxation": {"source": "a calculated one from the Alexandria database", "space_group": "Cc", "cell": {"a": 9.295, "b": 7.039, "c": 8.593, "beta": 113.77}, "sites": [["Ca", "4a", 0, 0.0013, 0], ["Sb", "4a", 0.0025, 0.4498, 0.7744], ["F", "4a", 0.0113, 0.1195, 0.754], ["F", "4a", 0.2426, 0.4802, 0.9433], ["F", "4a", 0.2546, 0.0513, 0.1689], ["F", "4a", 0.4778, 0.1622, 0.4795], ["F", "4a", 0.4834, 0.2079, 0.8804]]}}, "values": {"formation_energy_eV_per_atom": -3.176, "energy_above_hull_meV_per_atom": 61, "cohesive_energy_eV_per_atom": 4.46, "band_gap_eV": 5.18, "gap_is_direct": false, "least_direct_gap_eV": 5.19, "density_g_per_cm3": 3.67, "volume_Å3_per_atom": 16.6, "magnetic_order": "none", "formation_energy_with_spin_orbit_eV_per_atom": -3.169, "band_gap_with_spin_orbit_eV": 5.13, "least_direct_gap_with_spin_orbit_eV": 5.15, "dimensions_of_bonding": 3, "is_polar": true, "nearest_neighbours_Å": {"Sb–F": 1.99, "Ca–F": 2.23}, "neighbours": {"Ca": "6 F at 2.23 to 2.35 Å", "Sb": "5 F at 1.99 to 2.30 Å", "F1": "2 Ca at 2.27 and 2.28 Å and 1 Sb at 2.30 Å", "F2, F3, F4 and F5": "1 Sb at 1.99 to 2.12 Å and 1 Ca at 2.23 to 2.35 Å"}, "shortest_distances_of_other_pairs_Å": {"Ca–Sb": 3.65}, "lowest_mixture_of_other_formulas": [{"formula": "SbF3", "space_group": "Ama2", "share_of_atoms": 0.571, "formation_energy_eV_per_atom": -2.482, "structure_is_from": "the Materials Project"}, {"formula": "CaF2", "space_group": "Fm-3m", "share_of_atoms": 0.429, "formation_energy_eV_per_atom": -4.245, "structure_is_from": "the Materials Project"}], "energy_above_that_mixture_meV_per_atom": 61}, "notes_on_the_results": {"notes": ["DFT reaches this structure both by itself and after a learned potential has taken the relaxation's first steps. No distortion of lower symmetry was looked for, except any that an order of spins or orbitals brings, so the crystal may be unstable against one.", "Through its 6 F, Ca shares an edge with 1 Sb, and corners with 2 Ca (Ca–F–Ca 136°) and 4 Sb. Through its 5 F, Sb shares an edge with 1 Ca, and corners with 4 Ca.", "Another structure of this formula, one from the Materials Project in space group Cmcm, lies 51 meV per atom below the crystal. That structure has a formation energy of −3.226 eV per atom and 13.8 Å³ per atom, and is listed with 28 atoms in its primitive cell. On its own mesh of k-points, that structure's gap is 5.5 eV in r²SCAN.", "No moments survive from a start with parallel spins.", "The band gap is indirect, from the zone-boundary point k = (1, 0, 0) to the zone-boundary point k = (0.5, 0.5, 0). The least direct gap lies at the zone-boundary point k = (0.5, 0.5, 0). Here k is in the reciprocal axes of the conventional cell."]}, "run_times": {"relaxation_and_ground_state": ["The learned potential PET-MAD, first guess at the structure, which DFT may not use (14 atoms): 13 s on 4 vCPUs (AMD EPYC).", "r²SCAN single point, 3 runs (14 atoms): from 8 s (30 k-points) to 21 s (48 k-points, spin-polarised) on 4 vCPUs, summing to 46 s.", "r²SCAN single point (14 atoms, 192 k-points): 15 s on 16 vCPUs (Intel Xeon).", "r²SCAN relaxation (14 atoms, 48 k-points, 9 steps): 10 s on 16 vCPUs (AMD EPYC).", "r²SCAN relaxation, 2 runs (14 atoms, 30 k-points): 8 s (2 steps) and 26 s (9 steps) on 4 vCPUs (AMD EPYC).", "r²SCAN single point with band energies (14 atoms, 48 k-points, bands at 91 k-points): 10 s on 16 vCPUs (AMD EPYC).", "r²SCAN single point with band energies, 2 runs (14 atoms, 48 k-points): 20 s (bands at 34 k-points) and 21 s (bands at 30 k-points) on 4 vCPUs (Intel Xeon).", "r²SCAN+SOC single point with band energies (14 atoms, 30 k-points, bands at 12 k-points): 25 s on 16 vCPUs (Intel Xeon).", "Together these used 25 vCPU-minutes."]}}